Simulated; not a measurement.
{"formula": "ZrPd5Zn4", "space_group": "P4/mmm", "property": "Bader charges", "method": {"name": "r²SCAN, with Bader's analysis of the density", "program": "our DFT code", "known_error": "In our tests on over 100 crystals, our DFT code's and VASP's mean charges of an element differed by 0.01 e in the median, and by about 0.3 e at most, in perchlorates, where our DFT code's match a calculation with all the electrons."}, "notes": ["Sites are numbered by element in the order of the structure's list, and are given only where an element's atoms differ by 0.05 e or more.", "A Bader charge is not an oxidation state: in a salt it's usually smaller, and in an alloy it also counts how the atoms share the space.", "Our own script averages the atoms' charges, and gives any maximum of the density on a bond between two like atoms of a non-metal or metalloid to those atoms.", "Electrons between the atoms, as in an electride, count as an atom's unless the density has a maximum there."], "caution": "The crystal's structure or ground state is in some doubt; see the notes after the results.", "values": {"mean_charges_e": {"Zr": 1.41, "Pd": -0.65, "Zn": 0.46}, "charges_of_unlike_sites_e": {"Pd1": -0.48, "Pd2": -0.92, "Pd3": -0.48}, "mean_basin_volumes_Å3": {"Zr": 14.4, "Pd": 17.6, "Zn": 11.2}}, "structure": {"cell": {"a": 3.033, "c": 16.045}, "sites": [["Zr", "1a", 0, 0, 0], ["Pd", "1d", 0.5, 0.5, 0.5], ["Pd", "2h", 0.5, 0.5, 0.1225], ["Pd", "2h", 0.5, 0.5, 0.3124], ["Zn", "2g", 0, 0, 0.2167], ["Zn", "2g", 0, 0, 0.4059]], "relaxed_in": "r²SCAN", "starting_structure": "a calculated one from the Alexandria database"}, "ground_state": {"method": "r²SCAN", "program": "our DFT code", "energy_above_hull_meV_per_atom": 35, "magnetic_order": "antiferromagnetic", "kind_of_order_is_decided_in_this_method": false}, "notes_on_the_results": {"notes": ["The remaining notes are on the crystal's structure and ground state.", "The magnetic order is undecided, since the lowest states are too close to rank with confidence. DFT often gives a metal weak moments that the real one lacks, so this one's may not be real."]}, "run_times": {"this_property": ["Our DFT code, r²SCAN single point with Bader charges, 2 runs (20 atoms, 288 k-points, spin-polarised): 42 to 51 s each on 16 vCPUs (AMD EPYC)."]}}